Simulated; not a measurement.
{"formula": "HfZrCSb", "space_group": "P-3m1", "property": "orbital make-up of the electronic states", "method": {"name": "r²SCAN, with Löwdin's projections of the states", "program": "our DFT code", "known_error": "In our tests on 61 crystals, our DFT code and VASP agreed within 0.05 eV on a centre and 1 point on a share nine times in ten, but another choice of orbitals often changes a share by 10 to 60% of itself, and typically moves a centre by 0.1 eV, or by 0.3 for an early metal's d and 0.7 for a metal's p."}, "notes": ["Our DFT code projects the states on free atoms' orbitals, made orthogonal by Löwdin's method, and our own script averages over energy, so counts and shares are approximate.", "A shell's centre is the mean energy of the middle 80% of its filled states, over all its element's atoms, and its marks are the means around their 10% and 90% points. Its count includes its share of the bonds, so a formally empty shell has one too.", "Energies are from the Fermi level, and states are counted down to −17 eV. A shell may have gaps between its marks, so its centre is a mean and needn't be a level. Weight in a distant band can pull a mark far out, and the centre too.", "Densities of states are of both spins, and are converged to about 5%, except beside narrow peaks and in dips. Those at the Fermi level are averaged over about 0.1 eV, so beside a steep edge they take in its tail.", "The rest of the states lies in shells that aren't named, such as most elements' outer s, or in no orbital, as between the atoms. Most metals' empty p shells aren't projected on, so their neighbours' counts and shares take in part of that weight.", "These states are calculated without spin–orbit coupling, which would split Hf 5d and Sb 5p."], "values": {"filled_shells": {"Hf 5d": {"electrons_per_atom": 3.0, "centre_eV": null, "lower_mark_eV": null, "upper_mark_eV": -0.5}, "Zr 4d": {"electrons_per_atom": 3.0, "centre_eV": -2.87, "lower_mark_eV": null, "upper_mark_eV": -0.5}, "C 2p": {"electrons_per_atom": 3.3, "centre_eV": -3.53, "lower_mark_eV": -5.2, "upper_mark_eV": -2.7}, "Sb 5s": {"electrons_per_atom": 1.6, "centre_eV": -9.95, "lower_mark_eV": -11.7, "upper_mark_eV": -6.1}, "Sb 5p": {"electrons_per_atom": 3.5, "centre_eV": -3.44, "lower_mark_eV": -6.3, "upper_mark_eV": -0.8}}, "states_at_the_fermi_level_per_eV_per_atom": 0.46, "mean_states_per_eV_per_atom_in_ranges_from_the_fermi_level": {"−1.5 to 0 eV": 0.36, "−0.3 to 0 eV": 0.53, "0 to 0.3 eV": 0.43, "0 to 1.5 eV": 0.41}, "shares_at_the_fermi_level_percent": {"Zr 4d": 31, "Sb 5p": 31, "Hf 5d": 28, "C 2p": 5, "Sb 5s": 1, "the rest": 4}, "states_at_the_fermi_level_per_eV_per_atom_of_its_element": {"Hf 5d": 0.51, "Zr 4d": 0.57, "C 2p": 0.094, "Sb 5s": 0.024, "Sb 5p": 0.57}}, "structure": {"cell": {"a": 3.438, "c": 13.818}, "sites": [["Hf", "2d", "1/3", "2/3", 0.0862], ["Zr", "2d", "1/3", "2/3", 0.4115], ["C", "1a", 0, 0, 0], ["C", "1b", 0, 0, 0.5], ["Sb", "2d", "1/3", "2/3", 0.7528]], "relaxed_in": "r²SCAN", "starting_structure": "a calculated one from the Open Quantum Materials Database"}, "ground_state": {"method": "r²SCAN", "program": "our DFT code", "energy_above_hull_meV_per_atom": 83, "magnetic_order": "none"}, "notes_on_the_results": {"notes": ["Part of Hf 5d lies far down, among the s bands, which pull its lower mark down to −9.0 eV, and can pull its centre too, which comes out at −3.32 eV, so neither is given as a value.", "Part of Zr 4d lies far down, among the s bands, which pull its lower mark down to −8.0 eV, so that isn't given as a value.", "Within 1.5 eV of the Fermi level the density of states, per eV and atom and averaged over about 0.1 eV, is highest (0.55) at −0.20 eV. Within 1.5 eV of the Fermi level it is lowest (0.22) at −1.25 eV."]}, "run_times": {"this_property": ["Our DFT code, r²SCAN single point with density of states (8 atoms, 432 k-points, 2,420-point k-mesh for the density of states): 42 s on 16 vCPUs (Intel Xeon)."]}}